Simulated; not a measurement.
{"formula": "Sr2In5Sn4", "space_group": "C2/m", "property": "optical response and colour of a metal", "method": {"name": "r²SCAN", "program": "dft", "known_error": "In our tests on 21 metals, its reflectance near 633 nm missed the measured one by 4 percentage points in the median, but by 19 to 28 in copper, TiN and AuAl₂, and in an earlier test by 38 in VN."}, "notes": ["The spectrum is that of independent particles, without local fields or spin–orbit coupling. The free electrons' damping isn't calculated, but taken as 0.1 eV. The transitions between bands are smeared by 0.1 eV, and their lifetimes, which would smooth peaks and dips, are left out.", "A reflectance is a flat surface's at normal incidence, and the colour is that of its mirror reflection in daylight. They and ε are means over polarisations. The film is free-standing and has that mean ε, and the sunlight is AM1.5G. The sphere is far smaller than the wavelength, and a value for a range is a mean over photon energy.", "The lowest plasmon is taken as the first energy at which ε₁ rises through zero with an ε₂ under 2, or under 5 if that zero is sharp. The strongest peak of energy loss can lie far higher. Over 8 eV ε₁ often grazes zero, so the plasmon can be many eV wide, and another zero could have counted. Its energy hasn't been tested against measurement.", "The remaining notes are on the crystal's structure and ground state.", "r²SCAN puts grey tin, the reference for Sn, about 0.1 eV per atom too far below white tin, the metal (against the real difference in Mehl et al., arXiv:2010.07168). So a metal's formation energy can be about 0.1 eV too high for each Sn atom, as our fit to measured intermetallics also finds, with a wide scatter. That changes its energy above the hull only where elemental Sn is a competing phase."], "values": {"unscreened_plasma_energy_of_free_electrons_eV": 3.93, "least_unscreened_plasma_energy_over_polarisations_eV": 3.13, "polarisation_of_plasmon_and_onset": "in the direction in which the crystal conducts best", "lowest_plasmon_eV": 11.58, "interband_onset_eV": null, "reflectance_percent": {"450 nm": 67, "550 nm": 66, "633 nm": 66, "650 nm": 66}, "permittivity_at_633_nm": {"ε1": -9.5, "ε2": 26}, "interband_ε2": {"0.5 eV": 98, "0.75 eV": 69, "1 eV": 53, "1.25 eV": 42, "1.5 eV": 33, "2 eV": 26, "3 eV": 13, "5 eV": 3.5}, "plasmonic_quality_−ε1/ε2_at_633_nm": 0.36, "colour_CIELAB": {"L*": 85, "a*": 1, "b*": -1, "C*": 1}, "sunlight_absorbed_by_an_opaque_piece_percent": 31, "daylight_through_a_10_nm_film_percent": 17, "width_of_hyperbolic_range_eV": 0.0, "absorption_of_a_small_sphere_in_water_um2_per_um3": {"400 to 700 nm": 12, "700 to 1350 nm": 3.4}, "mean_interband_ε2_from_800_to_2500_nm": 56}, "structure": {"cell": {"a": 12.931, "b": 6.351, "c": 8.496, "beta": 111.71}, "sites": [["Sr", "4i", 0.1942, 0, 0.8082], ["In", "2a", 0, 0, 0], ["In", "8j", 0.0891, 0.2464, 0.4138], ["Sn", "4i", 0.2481, 0, 0.2854], ["Sn", "4i", 0.4449, 0, 0.1258]], "relaxed_in": "r²SCAN", "starting_structure": "a calculated one from the Alexandria database"}, "ground_state": {"method": "r²SCAN", "program": "dft", "energy_above_hull_meV_per_atom": 77, "magnetic_order": "none"}, "notes_on_the_results": {"notes": ["The free electrons' plasma energy is 3.93 eV (4.8 at 32° from a, 3.7 along b and 3.1 at 53° from c). The plasmon is given for light polarised in the direction in which the crystal conducts best. With the transitions between bands, the lowest plasmon lies at 11.58 eV, where that polarisation's ε₁ rises through zero and ε₂, with the free electrons' part, is 0.24.", "For light polarised in the direction in which the crystal conducts best, the ε₂ of the transitions between bands is already over 1 at 0.3 eV, the lowest energy that is looked at, so no onset is given. A clear window, in which it stays under 1 just above the plasmon, is looked for only where the plasmon lies under 5 eV.", "At 633 nm, depending on the polarisation, the reflectance runs from 64 to 70%, a contrast of 6 points.", "The absorption of a small sphere of it in water has no strong, clear peak between 0.5 and 5 eV, but rises to 121 μm² per μm³ by 5 eV. The sphere's plasmon needs ε₁ near −3.5 and a small ε₂.", "From 0.33 eV to 1.20 eV, ε₁ is negative for one polarisation and positive for another. But to count as hyperbolic it has to be larger in size than ε₂ in both, and no such range is 0.05 eV wide. Within that stretch it comes nearest at 0.68 eV, where ε is −79 + 114i at 30° from a and 25 + 65i at 52° from c."]}, "run_times": {"this_property": ["r²SCAN single point with independent-particle optics (11 atoms, 200 k-points, 100-point k-mesh for the optics, 171 bands, k·p interpolation between the k-points): 52 s on 16 vCPUs (AMD EPYC)."]}}